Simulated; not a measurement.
{"material": "amorphous Cu₇₀Zr₁₈Si₁₂", "nominal_atomic_percent": {"Cu": 70.0, "Si": 12.0, "Zr": 18.0}, "how_its_cells_were_made": "The learned potential PET-MAD-S 1.6 cooled 6 melts of about 100 atoms (starting temperature 1800 to 2200 K) at 20 to 24 K/ps, with its pressure corrected to DFT's, to 45% of their starting temperature, and then to 300 K in a few ps. VASP, in r²SCAN at one k-point, without spin, then relaxed each glass's atoms and volume at 0 K. So fast a quench leaves more disorder than a real glass has, and the composition may really crystallise or unmix.", "cell": "Number 2 of 6. One cell's values scatter about the glass's.", "atoms_in_the_cell": {"Cu": 70, "Si": 12, "Zr": 18}, "structure": {"method": "A learned potential's quench, relaxed in r²SCAN by VASP.", "cubic_cell_side_angstrom": 11.149, "positions_angstrom": {"Cu": [[3.38, 2.49, 6.65], [10.63, 1.62, 7.05], [7.86, 5.22, 9.63], [2.63, 0.69, 11.07], [3.56, 6.02, 5.02], [3.04, 3.74, 10.84], [8.4, 2.97, 3.65], [2.1, 6.73, 6.84], [7.12, 0.77, 3.33], [8.94, 8.1, 5.78], [7.47, 8.34, 3.96], [3.47, 7.54, 8.7], [9.52, 10.18, 1.91], [6.86, 9.78, 10.16], [1.28, 3.06, 7.97], [3.6, 2.05, 9.15], [7.18, 7.17, 11.12], [5.58, 6.37, 9.27], [10.69, 9.1, 3.99], [5.61, 2.37, 7.38], [5.15, 4.85, 3.37], [2.18, 1.15, 3.57], [6.43, 6.77, 2.4], [3.4, 3.2, 4.22], [4.95, 2.31, 0.08], [5.79, 3.64, 9.38], [10.47, 7.47, 7.75], [3.6, 9.67, 3.55], [5.05, 4.29, 5.82], [5.04, 6.72, 6.86], [1.28, 8.74, 8.61], [0.31, 5.22, 7.5], [8.57, 10.34, 4.33], [6.35, 2.87, 2.23], [5.1, 7.71, 4.29], [11.09, 0.8, 0.68], [10.52, 0.74, 9.27], [5.4, 9.12, 8.36], [3.28, 9.9, 9.42], [9.81, 6.84, 10.17], [0.89, 8.71, 6.29], [2.2, 8.2, 11.02], [9.2, 4.89, 0.51], [8.78, 1.52, 1.67], [1.49, 10.54, 4.98], [10.46, 4.52, 9.52], [5.55, 2.14, 4.69], [0.93, 3.34, 3.57], [6.67, 4.97, 7.52], [1.34, 1.9, 5.6], [5.76, 10.17, 4.31], [4.87, 8.18, 10.79], [1.86, 4.38, 5.8], [11.03, 8.43, 0.41], [7.48, 3.02, 11.08], [8.73, 0.17, 10.83], [10.06, 4.87, 3.1], [1.17, 6.4, 9.4], [0.98, 2.56, 10.29], [3.83, 0.47, 5.33], [10.59, 3.05, 1.69], [1.88, 2.35, 1.51], [7.35, 3.21, 5.92], [2.07, 7.94, 4.31], [6.68, 0.82, 0.83], [1.74, 5.53, 3.46], [10.14, 9.39, 9.31], [4.88, 10.98, 10.8], [6.5, 8.49, 6.13], [6.4, 1.03, 9.35]], "Si": [[0.71, 7.4, 2.44], [0.98, 10.3, 10.41], [3.29, 6.14, 10.63], [9.05, 5.46, 7.31], [9.78, 2.57, 10.74], [4.41, 0.26, 7.82], [3.76, 9.65, 1.12], [3.24, 4.19, 2.06], [8.33, 10.79, 8.6], [8.75, 8.86, 0.03], [8.7, 1.41, 5.45], [7.74, 4.78, 2.31]], "Zr": [[9.17, 7.26, 2.18], [6.48, 9.41, 1.73], [4.43, 0.91, 2.38], [5.56, 5.02, 0.51], [1.72, 0.33, 7.92], [10.62, 0.96, 3.61], [8.45, 2.55, 8.34], [0.84, 5.26, 0.72], [3.51, 4.75, 8.22], [10.06, 10.33, 6.59], [7.45, 5.75, 4.88], [10.94, 6.56, 5.11], [3.65, 9.07, 6.3], [10.28, 3.65, 5.57], [7.82, 7.84, 8.37], [6.71, 11.09, 6.54], [1.36, 10.1, 2.12], [3.55, 7.07, 2.12]]}}, "density": {"method": "The volume that VASP's r²SCAN gave after the learned potential's quench.", "known_error": "Against 31 measured amorphous metals it was 3% high on average, and its root-mean-square error in a change was 9%.", "g_per_cm3": 7.7}, "resistivity": {"method": "Calculated by the Kubo–Greenwood formula, in r²SCAN without spin, by our plane-wave PAW DFT code, at 500 eV on a shifted 3×3×3 mesh. The formula's delta function is broadened to a half-width of 0.1 eV at 1/e of its height. The conductivity is averaged over the axes. The structure is VASP's relaxed one, with no thermal motion, so the temperature enters only by the Fermi function. Spin–orbit coupling, localisation beyond the cell, and a real sample's impurities, voids and surfaces are left out.", "known_error": "It narrowly missed our bar on 93 measured amorphous metals with under 40% of Mn, Fe and Co. It was about 10% low on average, and the root-mean-square error of the logarithm was 26% (32% among films), against 53% for one constant. By a split made afterwards, the 71 that are based on transition metals give 21% against 28%, with 83% of clearly different pairs in the right order, where our bar is 85%. All ten that measure over 300 µΩ cm came out at 0.4 to 0.7 of that. Only one of the 93 held nitrogen, and none was a boride or phosphide of an early transition metal.", "at_300_k_microohm_cm": 154.0, "at_other_broadenings_microohm_cm": {"0.05 eV": 163.0, "0.2 eV": 149.0, "0.4 eV": 155.0}, "notes_on_the_results": {"cautions": ["Among the checked alloys that were calculated at 100 to 200 µΩ cm, one constant did as well as this method (22%), so a small difference from another such alloy may not be real."]}}, "density_of_states": {"method": "Our sums over the same levels, in r²SCAN without spin, by our plane-wave PAW DFT code, each broadened by exp(−x²/s²) with s = 0.15 eV, and counting both spins.", "known_error": "It wasn't checked against measurements. A measured Sommerfeld coefficient is larger than the bare one, by the electrons' coupling to vibrations and spins.", "at_the_fermi_level_per_ev_and_atom": 0.46}, "run_times": ["r²SCAN ground state and Kubo–Greenwood sums in our DFT code (100 atoms): 256 s on 16 vCPUs (AMD EPYC)."]}